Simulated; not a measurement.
{"formula": "FrCuVF6", "space_group": "Imma", "property": "band gap", "method": {"name": "HSE06, without phonons or spin–orbit coupling, but for the values that name the coupling", "program": "dft", "known_error": "In our tests on 44 magnetic insulators of 3d metals, HSE06 missed the measured gap, mostly an edge of absorption, by 0.7 eV on average, and was usually too wide."}, "notes": ["The least direct gap is taken within one spin.", "HSE06 can hold up moments and open a false gap in a compound that is really a metal, as many with one d electron or a mixed valence are.", "Excitations within a partly filled d shell can absorb light far below this gap.", "That is with the moments along c, and is only an estimate, since a magnet's band edges may be other states in the two methods.", "Coordinates of k are in the reciprocal axes of the conventional cell.", "The remaining notes are on the crystal's structure and ground state.", "Nearly all the compounds of Fr from which the hull is built are copies of like elements' compounds, so a missing competing phase is likelier than usual.", "A non-collinear magnetic order, of which none was calculated, may be lower.", "r²SCAN+U can choose the wrong magnetic order, or give one to a crystal that really has none."], "caution": "The crystal's structure or ground state is in some doubt; see the notes after the results.", "structure": {"cell": {"a": 7.112, "b": 7.568, "c": 10.572}, "sites": [["Fr", "4e", 0, 0.25, 0.6217], ["Cu", "4c", 0.25, 0.25, 0.25], ["V", "4a", 0, 0, 0], ["F", "4e", 0, 0.25, 0.3106], ["F", "4e", 0, 0.25, 0.9384], ["F", "16j", 0.192, 0.0496, 0.1212]], "relaxed_in": "r²SCAN+U (U = 1 eV on V)", "starting_structure": "a guess, made by putting other elements into another crystal's structure, with its cell estimated from like compounds, by learned potentials and a fit to DFT's volumes"}, "values": {"band_gap_eV": 2.78, "gap_type": "indirect, but nearly direct", "valence_top_at": "zone-boundary point k = (0, 0, 1)", "conduction_bottom_at": "Γ", "least_direct_gap_eV": 2.8, "least_direct_gap_at": "Γ", "band_gap_with_spin_orbit_eV": 2.78, "sizes_of_the_largest_moments_within_atomic_spheres_μB": {"V": 1.53, "Cu": 0.83}}, "ground_state": {"method": "r²SCAN+U", "program": "dft", "energy_above_hull_meV_per_atom": 0, "band_gap_eV": 0.42, "band_gap_with_spin_orbit_eV": 0.41, "magnetic_order": "ferrimagnetic", "kind_of_order_is_decided_in_this_method": false}, "notes_on_the_results": {"notes": ["Both edges belong to the majority spin.", "Spin–orbit coupling doesn't change the gap in r²SCAN+U on this structure, and so is taken not to change HSE06's.", "The remaining notes are on the crystal's structure and ground state.", "The magnetic order is undecided, since the lowest states are too close to rank with confidence.", "The gap depends on the order: in r²SCAN+U and on the same k-points, another state, with opposed spins and no net moment, has a gap that is 0.08 eV wider.", "In its magnetic order, a distortion shifts atoms by up to 0.01 Å, which is averaged out in the structure that is given."]}, "run_times": {"this_property": ["HSE06 single point with band energies (18 atoms, 3×3×3 k-mesh, bands at 5 k-points, spin-polarised): 88 s on 32 vCPUs (Intel Xeon)."]}}